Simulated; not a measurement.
{"formula": "Nb2MoIr", "space_group": "P4/mmm", "property": "electric field gradients and quadrupole couplings", "method": {"name": "r²SCAN", "program": "dft", "known_error": "These runs use's own PAW data, which differ from the ground state's."}, "notes": ["The gradients are for atoms at rest. Vzz is the tensor's principal value of largest size. A coupling is the size of eQVzz/h, for the isotope's tabulated quadrupole moment Q (Stone, IAEA, INDC(NDS)-0833, 2021).", "Spin–orbit coupling is left out, which can move the gradients at and beside Ir. In our tests it moved some heavy elements' by next to nothing, and Bi's in Bi₂Se₃ by over half."], "caution": "Some of these results are doubtful; see the notes after them.", "structure": {"cell": {"a": 4.46, "c": 3.295}, "sites": [["Nb", "2e", 0, 0.5, 0.5], ["Mo", "1a", 0, 0, 0], ["Ir", "1c", 0.5, 0.5, 0]], "relaxed_in": "r²SCAN", "starting_structure": "a calculated one from the Alexandria database"}, "values": {"sites": {"Nb": {"Vzz_1e21_V_per_m2": -0.73, "asymmetry": 0.87, "isotope": "93Nb", "quadrupole_coupling_size_MHz": 5.64, "highest_NQR_line_MHz": 0.88}, "Mo": {"Vzz_1e21_V_per_m2": -5.73, "asymmetry": 0.0, "isotope": "95Mo", "quadrupole_coupling_size_MHz": 3.05, "highest_NQR_line_MHz": 0.914}, "Ir": {"Vzz_1e21_V_per_m2": 20.3, "asymmetry": 0.0, "Vzz_axis": "along c", "isotope": "191Ir", "quadrupole_coupling_size_MHz": 401, "highest_NQR_line_MHz": 200}}}, "ground_state": {"method": "r²SCAN", "program": "dft", "energy_above_hull_meV_per_atom": 50, "magnetic_order": "none"}, "notes_on_the_results": {"notes": ["By Löwdin's projections in the DFT code, Ir's d orbitals hold 7.86 electrons, and dxy + dx²−y² − (dxz + dyz)/2 − dz² is −0.04, with z along the axis of Vzz. These counts move charge from anions to cations, so they compare only between sites with like neighbours, and to about 0.03 electron. A positive imbalance makes Vzz more positive, but uneven p orbitals, which aren't counted, often outweigh it.", "The gradient at Ir is less sure than the known error says.", "At Nb and Mo, a coarser mesh of k-points may change the gradient by up to a quarter, or by 0.04 × 10²¹ V/m² where it is small.", "Where the asymmetry is near 1, Vzz's sign and axis say little."]}, "run_times": {"this_property": ["r²SCAN single point with electric field gradients (4 atoms, 14,904 k-points): 40 s on 4 vCPUs (Intel Xeon).", "r²SCAN single point with electric field gradients on a coarser k-mesh as a check (4 atoms, 5,746 k-points): 24 s on 4 vCPUs (Intel Xeon).", "r²SCAN single point (4 atoms, 3,146 k-points): 17 s on 4 vCPUs (AMD EPYC).", "Together these used 5.4 vCPU-minutes."]}}